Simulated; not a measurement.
{"material": "amorphous Hf₅₈Al₄₂ oxide", "nominal_atomic_percent": {"Al": 15.05, "Hf": 20.79, "O": 64.16}, "how_its_cells_were_made": "The learned potential PET-MAD-S 1.6 cooled 6 melts of about 101 atoms (starting temperature 4000 to 4400 K) at 87 to 97 K/ps, with its pressure corrected to DFT's, to 45% of their starting temperature, and then to 300 K in a few ps. VASP, in r²SCAN+rVV10 without spin, then relaxed each glass's atoms and volume at 0 K. Springs kept the hot anions from pairing. So fast a quench leaves more disorder than a real glass has, and the composition may really crystallise or unmix.", "cell": "Number 2 of 6. One cell's values scatter about the glass's.", "atoms_in_the_cell": {"Al": 14, "Hf": 21, "O": 63}, "structure": {"method": "A learned potential's quench, last relaxed in r²SCAN+rVV10 by our DFT code.", "cubic_cell_side_angstrom": 10.427, "positions_angstrom": {"Al": [[7.12, 6.82, 6.93], [9.43, 2.93, 3.38], [3.77, 3.77, 3.22], [3.0, 9.37, 1.69], [6.87, 5.82, 9.41], [7.55, 3.51, 0.4], [1.51, 1.83, 2.87], [0.52, 7.33, 2.56], [4.97, 2.79, 10.34], [0.18, 4.16, 5.59], [5.74, 3.48, 7.93], [4.87, 8.52, 10.15], [2.41, 5.7, 4.46], [6.05, 2.5, 2.45]], "Hf": [[8.21, 9.17, 9.12], [10.41, 7.29, 6.42], [4.77, 0.54, 4.33], [2.71, 0.89, 9.88], [7.68, 4.05, 5.72], [8.04, 0.91, 6.21], [4.56, 5.92, 1.13], [2.1, 9.37, 4.75], [2.42, 2.22, 5.89], [8.5, 8.6, 4.01], [0.79, 7.55, 9.51], [0.83, 10.33, 7.72], [5.1, 0.36, 7.4], [1.15, 4.68, 1.26], [10.36, 10.38, 1.02], [2.58, 4.59, 8.69], [3.68, 7.78, 7.04], [10.1, 2.9, 8.54], [7.13, 0.01, 1.29], [8.03, 5.45, 2.59], [5.36, 6.88, 4.19]], "O": [[7.8, 5.31, 0.47], [8.57, 0.41, 0.01], [9.68, 1.2, 7.44], [8.53, 3.01, 9.55], [9.17, 7.06, 2.77], [9.36, 3.96, 6.85], [4.95, 2.6, 3.79], [6.05, 4.08, 9.66], [6.79, 2.61, 6.81], [1.0, 5.72, 5.63], [8.24, 2.29, 4.69], [7.56, 7.3, 8.57], [1.46, 5.92, 3.0], [3.79, 7.83, 1.07], [9.75, 8.66, 10.42], [1.4, 3.46, 7.17], [0.42, 8.15, 4.39], [4.29, 1.69, 6.04], [10.22, 1.54, 2.41], [2.95, 5.24, 0.2], [5.54, 7.22, 6.3], [2.68, 6.62, 8.36], [6.23, 6.4, 2.28], [0.63, 6.6, 0.81], [0.83, 4.03, 9.76], [7.15, 10.33, 7.9], [9.0, 9.91, 5.34], [0.63, 1.15, 9.6], [6.39, 1.96, 0.7], [3.29, 7.15, 5.05], [6.55, 8.44, 3.9], [9.16, 4.58, 4.35], [1.67, 8.51, 6.7], [4.59, 9.0, 8.42], [2.69, 0.9, 7.85], [3.23, 2.78, 10.0], [4.89, 3.73, 1.57], [6.19, 0.73, 2.89], [0.05, 6.34, 8.15], [9.83, 4.17, 2.01], [1.24, 8.9, 2.08], [0.6, 2.81, 4.48], [8.45, 7.17, 5.83], [2.93, 4.0, 4.83], [3.7, 9.38, 3.33], [6.68, 5.37, 4.53], [1.98, 0.66, 1.44], [1.23, 0.43, 5.81], [9.86, 8.84, 7.88], [6.88, 5.13, 7.51], [3.98, 5.58, 3.19], [5.39, 6.71, 9.88], [5.21, 1.84, 8.76], [8.72, 9.77, 2.35], [7.59, 3.36, 2.32], [2.29, 3.3, 2.3], [4.13, 10.16, 0.41], [4.16, 4.18, 7.66], [6.58, 9.0, 0.09], [1.77, 9.33, 9.45], [2.65, 1.09, 4.03], [3.84, 9.59, 5.92], [6.22, 0.16, 5.64]]}}, "density": {"method": "The volume that VASP's r²SCAN+rVV10 gave after the learned potential's quench.", "known_error": "It was 4% from the measured density (root mean square) in 45 oxide glasses and dense films.", "g_per_cm3": 7.52}, "thermal_conductivity": {"method": "Calculated by the harmonic theory of Allen and Feldman, in r²SCAN+rVV10 without spin, by our plane-wave PAW DFT code. That relaxed the cell's atoms again at its volume, to 0.003 eV/Å, and found its force constants by perturbation theory, at 500 eV and Γ. They were interpolated to 4×4×4 wavevectors, with the long-ranged forces of the Born charges. A mode's diffusivity sums its couplings to the others by the heat flux, and we gave that sum's delta function a Gaussian's standard deviation of 1.3 meV, which is four spacings of the lower half of the modes. The modes have Bose–Einstein statistics, and the structure is frozen at every temperature. Anharmonicity, the long free paths of sound waves, any electrons' heat and a film's interfaces are left out.", "known_error": "It usually reads low, and it failed its check on films. For about 55 bulk oxide glasses at room temperature, it gave a median 0.8 of the measured value, and 0.65 to 1.1 for eight in ten. About a quarter of those were measured as diffusivities, which we multiplied by our own heat capacities. For 19 oxide and nitride films the median was 0.8 too, but that range was 0.5 to 1.6, and it predicted the changes between one laboratory's films no better than assuming none. In–Zn and In–Ga–Zn oxides read 0.45 to 0.75, and no oxide of Hf or Zr could be checked. Other temperatures are nearly unchecked, and the cold values can be much lower still, as Si₃N₄'s was at 100 K.", "at_300_k_w_per_m_k": 0.867, "along_x_y_and_z_at_300_k_w_per_m_k": [0.851, 0.815, 0.936], "by_temperature_w_per_m_k": {"100 K": 0.371, "150 K": 0.543, "200 K": 0.682, "250 K": 0.789, "300 K": 0.867, "400 K": 0.969, "500 K": 1.03, "600 K": 1.06}}, "dielectric_response": {"method": "Perturbation theory in r²SCAN+rVV10 by our DFT code, on a shifted 2×2×2 mesh, with the ions' part from the harmonic modes at Γ. One soft mode can dominate that part in a cell.", "known_error": "These weren't themselves checked against measurements. In 356 oxide cells both constants were a median 2% above those of a method in VASP, whose static constant erred by about 25% against measured oxides. That one was 1.6 to 1.8 times too high for five of nine films with much La or Zr, and only 0.4 to 0.6 of the four highest measured constants, those of Nb₂O₅, SrTa₂O₆, LaLuO₃ and a bismuth borate.", "electronic_dielectric_constant": 3.86, "static_dielectric_constant": 17.0, "mean_born_charges_e": {"Al": 3.05, "Hf": 4.83, "O": -2.29}}, "run_times": ["r²SCAN+rVV10 relaxation, perturbation theory with a field and Allen–Feldman sums in our DFT code (98 atoms): 647 s on 16 vCPUs (AMD EPYC)."]}